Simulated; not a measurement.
{"material": "amorphous SiO₂/largely crystalline HfO₂ with an oxide layer of 75% Gd and 25% Ba", "family": "dipole layers between amorphous silica and largely crystalline hafnia", "design": {"dopant": "Ba", "codopant": "Gd", "share": 75}, "added_cations_1e14_per_cm2": {"Ba": 1.81, "Gd": 5.44}, "method": "Learned potentials made this structure. NEP89 quenched the two films, and PET-MAD relaxed them, and then, with every mass set to 25 u, melted the middle of the stack at 5000 K, held it at 3200 K for 4.5 ps, cooled it to 1400 K in 9 ps and then to 100 K, and relaxed it. r²SCAN in VASP at 420 eV (PAW, Γ point, dipole correction) then relaxed it for up to 12 steps, towards 0.12 eV/Å. Atoms tagged 0 stayed where the potentials put them, and those tagged 2 moved as one body. A threshold shift is the vacuum step of a blank, which is the same stack with a layer of HfO₂, less this stack's. The learned potential is poor for open 4f shells, so it melted Y in place of Gd, and only the DFT relaxation tells the two apart. There Gd is trivalent, with its 4f electrons held in the core, so their levels are left out of the gap. Our DFT code has no PAW file of Eu, Gd or Yb with 4f in the core, so VASP calculated these cells. The undoped ones are our DFT code's.", "check_against_measurements": "This method missed its check: for six elements, differences between mean shifts were 0.32 V off, where 0.25 was allowed and predicting no change gives 0.44. That supports a large change's direction, and not its size. The other quantities are unchecked. No measured shift was compared for Ba. Measured with Gd alone, in other stacks: about −0.35 V from a cap of unknown dose, though +0.11 V without the gate's silicon overlayer (Caraveo-Frescas et al., Applied Physics Letters, 2012).", "limits": "There is no silicon channel, gate metal or fixed charge, and the layer was put at the interface by hand. The potentials have no explicit long-range electrostatics. PET-MAD's energies favour large dipoles more than r²SCAN's do, so it probably exaggerates differences between layers. The slab's free faces can set its gap. The melt's height is fixed by an assumed volume for each oxide, which the added thickness mostly repeats.", "note": "This is one small glass. Its step scatters from glass to glass by 0.6 to 1.2 V, depending on the layer, so only the mean of many is a prediction. A state's shares are of its weight inside VASP's PAW spheres, and another division would give other shares.", "zero_of_the_shifts": "The blank only adds HfO₂ to HfO₂, which should shift nothing, yet its vacuum step lies 0.26 ± 0.05 V from that of the stack with no layer, for an unknown cause. So the zero of these shifts is unsure by about that much, and those from the blank were mostly more negative than the measured ones.", "threshold_shift_of_all_cells_V": {"mean": -0.857, "standard_error": 0.074, "cells": 128, "mean_from_the_stack_with_no_layer": -0.592}, "r2SCAN": {"vacuum_step_hafnia_less_silica_eV": -1.207, "slab_gap_eV": 4.144, "highest_filled_state_shares": {"O": 0.92, "Si": 0.0, "Hf": 0.03, "Gd": 0.04, "Ba": 0.01}, "lowest_empty_state_shares": {"O": 0.12, "Si": 0.0, "Hf": 0.81, "Gd": 0.06, "Ba": 0.01}, "threshold_shift_V": -0.317, "largest_force_left_eV_per_angstrom": 0.141, "dopants": {"Ba": {"effective_coordination_number": 7.18, "oxygen_bond_angstrom": 2.863, "share_of_its_oxygens_on_Si": 0.35, "share_of_its_oxygens_on_Hf": 0.76}, "Gd": {"effective_coordination_number": 4.86, "oxygen_bond_angstrom": 2.267, "share_of_its_oxygens_on_Si": 0.38, "share_of_its_oxygens_on_Hf": 0.62}}, "Si_O_Si_bridges": 43, "oxygens_on_one_Si": 10, "O_O_bonds": 0}, "structure_from_the_learned_potentials": {"cell_angstrom": [10.5, 10.5, 30.0], "elements": "O Si Si O O O Si O O O O Si O Si Si O Si Si O O O Si Si O O O O O O O O O Si O O O Si Si O O O Si O O O O Si O Si O Si O O O O Si O O Si Si O O Si Si O O Si O Si O O O Hf O O Hf O O Hf O O O Hf Hf Hf O O Hf O O Hf O O Hf O O O Hf O O O O O O Hf Hf O O O O O O O O O O O Hf Hf O O O O O O Hf Hf O O Hf O O Hf Hf Hf O O O O Hf O Hf Hf Hf Gd O O Gd O O Ba Ba Gd O O O O O Gd O O Gd Gd", "tags": "1101111001111010111110111011011110010100000000110000011001111100100100001221221122211221221112221111111221112112122212211121221222112222211112211111111111111111111", "positions_angstrom": [[1.589, 2.536, 9.688], [1.625, 7.984, 9.673], [0.545, 3.571, 9.088], [0.74, 2.596, 12.236], [0.033, 4.585, 10.254], [8.648, 3.237, 12.076], [4.604, 2.223, 11.914], [4.433, 6.752, 5.501], [5.133, 9.379, 5.997], [8.762, 9.707, 10.905], [4.851, 5.478, 9.726], [9.976, 6.044, 10.797], [8.313, 6.166, 15.338], [8.955, 9.348, 7.137], [5.682, 9.176, 12.01], [5.259, 4.156, 5.557], [8.389, 10.062, 12.462], [7.561, 3.271, 17.146], [4.161, 9.517, 12.447], [4.988, 1.422, 10.56], [7.049, 5.019, 12.998], [8.358, 6.497, 8.391], [2.634, 9.896, 12.071], [5.948, 3.035, 12.323], [6.784, 10.299, 12.623], [4.256, 7.725, 7.938], [8.619, 6.396, 9.971], [9.683, 6.008, 12.36], [6.817, 6.023, 8.315], [4.272, 1.685, 13.373], [9.271, 0.895, 12.858], [8.966, 8.925, 13.415], [5.862, 0.384, 9.688], [9.848, 2.943, 8.114], [9.446, 10.3, 8.351], [2.527, 0.846, 11.356], [4.066, 5.213, 5.935], [2.03, 2.346, 11.209], [5.896, 3.523, 7.967], [5.955, 1.586, 6.042], [10.474, 4.151, 5.824], [6.244, 3.152, 6.421], [1.408, 8.662, 8.174], [2.59, 8.597, 5.934], [10.284, 9.016, 6.212], [8.441, 7.936, 7.711], [7.191, 3.945, 11.828], [9.784, 1.51, 10.353], [6.064, 0.06, 6.655], [7.864, 3.404, 6.235], [1.165, 8.214, 6.641], [2.559, 4.74, 5.487], [1.379, 4.453, 7.99], [7.375, 0.976, 9.61], [1.799, 10.059, 13.438], [1.242, 4.994, 6.439], [0.971, 6.608, 6.47], [2.582, 6.682, 9.577], [9.734, 2.07, 11.854], [8.844, 0.335, 9.735], [5.769, 9.432, 10.389], [7.039, 4.162, 10.248], [9.262, 3.897, 6.899], [3.867, 6.323, 8.728], [2.155, 8.958, 10.835], [5.434, 0.229, 8.155], [4.122, 8.143, 6.34], [0.315, 7.327, 10.295], [6.134, 4.733, 9.028], [9.126, 5.378, 7.541], [7.634, 10.082, 6.498], [3.843, 5.244, 7.534], [0.648, 6.786, 17.456], [5.576, 7.619, 22.696], [5.574, 10.342, 22.503], [7.364, 6.74, 16.934], [9.075, 7.619, 22.695], [7.327, 5.133, 24.457], [10.409, 1.512, 16.999], [5.08, 10.392, 18.415], [9.078, 10.342, 22.503], [0.324, 2.692, 24.507], [9.075, 3.84, 24.084], [9.142, 0.227, 20.333], [5.561, 7.484, 20.26], [3.824, 5.133, 24.458], [9.073, 2.368, 22.695], [3.232, 10.084, 17.418], [3.824, 7.941, 24.51], [7.325, 2.691, 24.513], [4.072, 6.479, 17.011], [0.254, 1.349, 20.867], [7.153, 6.372, 20.851], [9.076, 9.089, 24.086], [0.326, 7.941, 24.509], [0.326, 10.384, 24.46], [6.841, 2.066, 17.963], [1.933, 8.659, 20.486], [3.73, 3.427, 15.781], [7.14, 4.709, 17.776], [3.492, 8.325, 16.742], [2.142, 5.82, 16.327], [1.553, 0.173, 16.324], [0.324, 5.134, 24.458], [2.076, 3.839, 24.084], [2.253, 3.902, 17.092], [4.002, 1.281, 20.827], [3.826, 6.386, 20.822], [7.325, 10.382, 24.46], [2.719, 3.559, 20.363], [0.266, 7.818, 15.906], [9.077, 5.093, 22.5], [10.38, 9.072, 20.406], [2.076, 10.342, 22.503], [5.576, 5.093, 22.501], [5.576, 2.368, 22.697], [7.061, 3.079, 15.568], [5.576, 3.84, 24.084], [7.325, 6.504, 22.984], [1.078, 2.858, 15.733], [7.036, 8.989, 20.176], [7.295, 1.114, 20.815], [2.076, 2.367, 22.695], [9.164, 6.899, 18.108], [3.825, 2.692, 24.51], [3.825, 1.253, 22.986], [5.564, 0.014, 20.33], [7.326, 7.941, 24.511], [2.074, 5.093, 22.501], [2.076, 9.089, 24.085], [0.59, 6.554, 20.87], [4.331, 0.533, 16.05], [0.324, 6.503, 22.983], [5.576, 9.089, 24.086], [0.324, 1.253, 22.984], [2.075, 7.619, 22.693], [3.825, 10.383, 24.461], [5.577, 6.948, 18.377], [7.05, 8.648, 16.565], [2.107, 1.715, 20.114], [5.488, 5.965, 15.757], [7.324, 1.253, 22.986], [3.825, 6.504, 22.983], [2.17, 5.382, 20.06], [7.933, 6.978, 13.376], [6.168, 7.757, 12.472], [9.323, 0.552, 15.726], [2.794, 1.496, 14.87], [1.958, 7.477, 18.871], [2.213, 10.24, 19.302], [5.656, 3.867, 19.931], [9.643, 4.151, 14.538], [0.109, 9.561, 14.818], [3.615, 4.978, 18.36], [9.191, 3.146, 17.039], [4.158, 8.949, 20.596], [3.337, 3.24, 11.562], [0.934, 4.938, 18.457], [5.487, 4.047, 14.603], [9.459, 0.595, 18.5], [1.804, 2.16, 18.198], [9.06, 7.255, 20.232], [6.497, 0.237, 16.691]]}, "structure_after_r2SCAN": {"cell_angstrom": [10.5, 10.5, 30.0], "elements": "O Si Si O O O Si O O O O Si O Si Si O Si Si O O O Si Si O O O O O O O O O Si O O O Si Si O O O Si O O O O Si O Si O Si O O O O Si O O Si Si O O Si Si O O Si O Si O O O Hf O O Hf O O Hf O O O Hf Hf Hf O O Hf O O Hf O O Hf O O O Hf O O O O O O Hf Hf O O O O O O O O O O O Hf Hf O O O O O O Hf Hf O O Hf O O Hf Hf Hf O O O O Hf O Hf Hf Hf Gd O O Gd O O Ba Ba Gd O O O O O Gd O O Gd Gd", "tags": "1101111001111010111110111011011110010100000000110000011001111100100100001221221122211221221112221111111221112112122212211121221222112222211112211111111111111111111", "positions_angstrom": [[1.58, 2.528, 9.744], [1.636, 7.944, 9.652], [0.545, 3.571, 9.088], [0.73, 2.593, 12.244], [0.04, 4.612, 10.24], [8.693, 3.197, 12.116], [4.672, 2.064, 11.88], [4.433, 6.752, 5.501], [5.133, 9.379, 5.997], [8.907, 9.626, 10.929], [4.853, 5.484, 9.73], [9.978, 6.054, 10.843], [8.478, 5.299, 15.341], [8.955, 9.348, 7.137], [5.81, 9.044, 12.033], [5.259, 4.156, 5.557], [8.549, 9.886, 12.516], [7.942, 2.362, 17.12], [4.291, 9.519, 12.423], [4.86, 1.164, 10.548], [6.866, 4.839, 12.975], [8.358, 6.497, 8.391], [2.729, 9.724, 12.019], [6.14, 2.681, 12.129], [6.93, 10.139, 12.635], [4.256, 7.725, 7.938], [8.68, 6.45, 9.952], [9.614, 5.952, 12.391], [6.817, 6.023, 8.315], [4.43, 1.619, 13.403], [9.344, 0.798, 12.887], [9.057, 8.677, 13.428], [5.865, 0.224, 9.7], [9.848, 2.943, 8.114], [9.446, 10.3, 8.351], [2.418, 0.765, 11.594], [4.066, 5.213, 5.935], [2.035, 2.278, 11.263], [5.896, 3.523, 7.967], [5.955, 1.586, 6.042], [10.474, 4.151, 5.824], [6.244, 3.152, 6.421], [1.408, 8.662, 8.174], [2.59, 8.597, 5.934], [10.284, 9.016, 6.212], [8.441, 7.936, 7.711], [7.217, 3.838, 11.795], [9.768, 1.486, 10.358], [6.064, 0.06, 6.655], [7.864, 3.404, 6.235], [1.165, 8.214, 6.641], [2.559, 4.74, 5.487], [1.379, 4.453, 7.99], [7.365, 0.854, 9.686], [1.931, 9.534, 13.405], [1.242, 4.994, 6.439], [0.971, 6.608, 6.47], [2.526, 6.606, 9.507], [9.737, 2.002, 11.873], [8.865, 0.266, 9.773], [5.877, 9.258, 10.394], [7.077, 4.172, 10.229], [9.262, 3.897, 6.899], [3.867, 6.323, 8.728], [2.382, 8.94, 10.666], [5.434, 0.229, 8.155], [4.122, 8.143, 6.34], [0.396, 7.351, 10.47], [6.134, 4.733, 9.028], [9.126, 5.378, 7.541], [7.634, 10.082, 6.498], [3.843, 5.244, 7.534], [1.029, 5.8, 17.523], [5.939, 6.405, 22.766], [5.937, 9.129, 22.573], [7.667, 5.793, 17.004], [9.438, 6.405, 22.765], [7.69, 3.919, 24.527], [10.766, 0.563, 17.042], [5.41, 9.482, 18.47], [9.441, 9.128, 22.573], [0.688, 1.478, 24.577], [9.438, 2.626, 24.154], [9.561, -0.884, 20.393], [5.91, 6.328, 20.393], [4.187, 3.92, 24.528], [9.436, 1.154, 22.765], [3.548, 9.21, 17.462], [4.187, 6.728, 24.58], [7.688, 1.477, 24.583], [4.367, 5.547, 17.184], [0.656, 0.204, 20.966], [7.501, 5.198, 20.926], [9.44, 7.875, 24.156], [0.689, 6.727, 24.579], [0.689, 9.17, 24.53], [7.254, 1.134, 17.938], [2.349, 7.635, 20.571], [4.161, 2.455, 16.017], [7.513, 3.778, 17.802], [3.708, 7.386, 16.975], [2.494, 4.815, 16.432], [1.871, -0.787, 16.338], [0.687, 3.92, 24.528], [2.439, 2.625, 24.154], [2.654, 2.888, 17.235], [4.338, 0.119, 20.922], [4.184, 5.238, 20.926], [7.688, 9.168, 24.53], [3.074, 2.458, 20.392], [0.611, 6.786, 15.93], [9.44, 3.879, 22.57], [10.755, 7.95, 20.46], [2.439, 9.128, 22.573], [5.939, 3.879, 22.571], [5.939, 1.154, 22.767], [7.434, 2.28, 15.548], [5.939, 2.626, 24.154], [7.688, 5.29, 23.054], [1.47, 1.925, 15.835], [7.313, 7.83, 20.231], [7.665, -0.078, 20.878], [2.439, 1.154, 22.765], [9.517, 5.894, 18.107], [4.188, 1.478, 24.58], [4.188, 0.039, 23.056], [5.92, -1.138, 20.387], [7.689, 6.727, 24.581], [2.437, 3.879, 22.571], [2.439, 7.875, 24.155], [0.888, 5.309, 20.981], [4.665, -0.471, 16.006], [0.687, 5.289, 23.053], [5.939, 7.876, 24.156], [0.687, 0.039, 23.054], [2.438, 6.406, 22.763], [4.188, 9.169, 24.531], [5.924, 5.968, 18.47], [7.37, 7.682, 16.434], [2.488, 0.625, 20.201], [5.743, 5.129, 15.895], [7.687, 0.04, 23.056], [4.188, 5.29, 23.053], [2.507, 4.295, 20.162], [7.878, 6.683, 13.658], [6.21, 7.638, 12.608], [9.653, -0.411, 15.835], [3.146, 0.654, 14.882], [2.294, 6.369, 19.038], [2.585, 9.164, 19.367], [6.036, 2.718, 19.944], [10.114, 3.581, 14.71], [0.417, 8.618, 14.832], [3.953, 3.999, 18.488], [9.576, 2.221, 17.052], [4.506, 7.818, 20.645], [3.409, 3.094, 11.568], [1.274, 3.921, 18.518], [5.777, 3.258, 14.633], [9.923, -0.362, 18.61], [2.281, 1.058, 18.252], [9.434, 6.079, 20.292], [6.811, -0.686, 16.664]]}, "run_times": ["melt and quench of 2 cells with the learned potential PET-MAD, 64 runs (163 atoms): 2,073 to 5,103 s each on 4 vCPUs (AMD EPYC, Intel Xeon).", "r²SCAN relaxation in VASP, 128 runs (163 atoms): 1,079 to 4,768 s each on 16 vCPUs (AMD EPYC, Intel Xeon).", "HSE06 single point in VASP, 4 runs (163 atoms): 1,829 to 2,457 s each on 16 vCPUs (AMD EPYC, Intel Xeon)."]}